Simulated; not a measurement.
{"material": "amorphous SiO₂/largely crystalline HfO₂ with an oxide layer of 75% Ti and 25% Bi", "family": "dipole layers between amorphous silica and largely crystalline hafnia", "design": {"dopant": "Ti", "codopant": "Bi", "share": 25}, "added_cations_1e14_per_cm2": {"Bi": 1.81, "Ti": 5.44}, "method": "Learned potentials made this structure. NEP89 quenched the two films, and PET-MAD relaxed them, and then, with every mass set to 25 u, melted the middle of the stack at 5000 K, held it at 3200 K for 4.5 ps, cooled it to 1400 K in 9 ps and then to 100 K, and relaxed it. r²SCAN at 500 eV (PAW, Γ point, dipole correction) then relaxed it for up to 12 steps, towards 0.12 eV/Å. Atoms tagged 0 stayed where the potentials put them, and those tagged 2 moved as one body. The undoped stacks' and crystalline oxides' values were calculated beforehand in the DFT code, with the same PAW files. A threshold shift is the vacuum step of a blank, which is the same stack with a layer of HfO₂, less this stack's.", "check_against_measurements": "This method missed its check: for six elements, differences between mean shifts were 0.32 V off, where 0.25 was allowed and predicting no change gives 0.44. That supports a large change's direction, and not its size. The other quantities are unchecked. No measured shift was compared for Bi. Measured with Ti alone, in other stacks: about +0.25 V for 1 nm of its oxide (Maeng et al., Applied Physics Letters 96, 082905, 2010).", "limits": "There is no silicon channel, gate metal or fixed charge, and the layer was put at the interface by hand. The potentials have no explicit long-range electrostatics. PET-MAD's energies favour large dipoles more than r²SCAN's do, so it probably exaggerates differences between layers. The slab's free faces can set its gap. The melt's height is fixed by an assumed volume for each oxide, which the added thickness mostly repeats.", "note": "This is one small glass. Its step scatters from glass to glass by 0.6 to 1.2 V, depending on the layer, so only the mean of many is a prediction. A state's shares are as the DFT code divides it among the atoms, and another division would give other shares.", "zero_of_the_shifts": "The blank only adds HfO₂ to HfO₂, which should shift nothing, yet its vacuum step lies 0.26 ± 0.05 V from that of the stack with no layer, for an unknown cause. So the zero of these shifts is unsure by about that much, and those from the blank were mostly more negative than the measured ones.", "threshold_shift_of_all_cells_V": {"mean": -0.28, "standard_error": 0.057, "cells": 126, "mean_from_the_stack_with_no_layer": -0.018}, "r2SCAN": {"vacuum_step_hafnia_less_silica_eV": -1.812, "slab_gap_eV": 3.455, "highest_filled_state_shares": {"Si": 0.01, "O": 0.95, "Hf": 0.02, "Ti": 0.02, "Bi": 0.0}, "lowest_empty_state_shares": {"Si": 0.0, "O": 0.29, "Hf": 0.05, "Ti": 0.37, "Bi": 0.3}, "threshold_shift_V": -0.28, "largest_force_left_eV_per_angstrom": 0.092, "dopants": {"Bi": {"effective_coordination_number": 2.97, "oxygen_bond_angstrom": 2.148, "share_of_its_oxygens_on_Si": 0.0, "share_of_its_oxygens_on_Hf": 1.0}, "Ti": {"effective_coordination_number": 4.41, "oxygen_bond_angstrom": 1.883, "share_of_its_oxygens_on_Si": 0.32, "share_of_its_oxygens_on_Hf": 0.68}}, "Si_O_Si_bridges": 44, "oxygens_on_one_Si": 8, "O_O_bonds": 0}, "structure_from_the_learned_potentials": {"cell_angstrom": [10.5, 10.5, 29.0], "elements": "Si O Si Si Si O O O O Si O O Si O O O O O Si O O Si O O Si Si O Si O Si O O O O Si O O Si O Si O O O Si Si O Si Si Si O Si O O O Si O O O O O O O O Si O O O O O Si O O O Hf Hf Hf Hf Hf Hf O Hf O Hf O O O O O Hf Hf O O O O Hf O O O Hf O O O O O Hf O O O O Hf Hf Hf Hf O O O O O O O O Hf O Hf O O O Hf O O O O Hf O O O O Hf O Hf O O Hf O Ti O O O Bi O O O Ti Ti Ti O Bi Ti O O O O O O O O Ti", "tags": "11110110001110111110001100100110001001000111100100111100011001000011011112122121111121212221122221111212121121221211221111211221112211222222122211111111111111111111111", "positions_angstrom": [[9.33, 8.617, 11.792], [7.169, 10.473, 11.239], [6.54, 7.707, 11.869], [2.187, 7.086, 9.389], [8.864, 7.868, 6.302], [9.571, 10.104, 12.437], [1.233, 5.802, 9.768], [5.533, 2.681, 6.64], [7.373, 4.471, 6.0], [2.384, 2.802, 8.855], [1.733, 10.061, 12.383], [9.435, 4.212, 10.173], [4.916, 5.083, 11.804], [10.433, 10.126, 8.53], [4.616, 10.402, 10.719], [8.772, 1.339, 9.696], [9.131, 8.35, 10.178], [3.363, 1.803, 9.646], [7.931, 7.573, 9.381], [9.747, 3.645, 5.351], [7.304, 3.575, 8.444], [9.928, 2.061, 5.731], [5.957, 6.266, 12.183], [0.213, 7.852, 12.181], [4.35, 5.27, 8.76], [6.373, 3.944, 7.15], [2.346, 8.087, 10.644], [0.784, 9.171, 7.518], [3.167, 4.187, 8.64], [0.406, 3.732, 13.34], [9.596, 4.314, 14.047], [6.188, 0.344, 5.621], [8.029, 0.079, 7.466], [1.421, 7.861, 8.204], [0.521, 4.473, 10.389], [2.064, 2.247, 7.392], [4.922, 0.519, 7.973], [6.409, 2.574, 12.97], [10.311, 8.581, 6.381], [8.949, 4.845, 6.132], [3.718, 6.763, 8.839], [2.545, 7.78, 13.288], [8.052, 7.872, 12.476], [8.475, 4.608, 8.965], [4.737, 0.991, 9.519], [1.906, 10.106, 6.835], [2.13, 1.106, 6.258], [7.469, 1.444, 10.62], [5.07, 1.144, 6.473], [5.334, 5.141, 7.491], [5.694, 10.345, 11.937], [5.63, 8.871, 12.59], [6.078, 1.838, 9.859], [7.815, 5.969, 9.483], [7.746, 10.481, 5.86], [3.649, 1.097, 5.675], [9.071, 6.394, 5.627], [5.038, 4.936, 10.186], [5.35, 3.675, 12.473], [9.815, 1.931, 7.36], [0.899, 1.515, 5.26], [5.64, 1.088, 13.011], [9.45, 4.824, 7.689], [9.256, 0.728, 8.299], [8.181, 7.773, 7.787], [7.981, 8.925, 5.421], [3.461, 5.442, 12.372], [7.619, 2.468, 11.857], [8.751, 1.072, 5.143], [1.741, 8.457, 12.093], [6.595, 7.984, 10.235], [1.12, 3.105, 9.766], [0.249, 7.794, 17.559], [7.04, 9.068, 23.427], [2.002, 0.063, 16.78], [8.79, 6.484, 22.329], [5.287, 1.232, 22.326], [3.454, 5.492, 19.285], [5.287, 6.481, 22.33], [9.257, 8.925, 19.839], [7.057, 5.481, 19.671], [5.214, 1.458, 20.188], [6.971, 1.74, 19.28], [10.444, 5.451, 18.586], [1.786, 10.363, 23.797], [0.962, 6.552, 15.176], [0.042, 5.075, 21.849], [1.793, 6.404, 20.256], [0.039, 9.07, 23.428], [1.787, 6.482, 22.333], [0.035, 10.324, 21.844], [1.637, 1.27, 20.227], [6.248, 2.066, 17.48], [3.536, 10.319, 21.842], [0.038, 3.818, 23.43], [7.039, 2.345, 22.038], [1.786, 2.668, 23.854], [5.252, 6.046, 20.264], [10.066, 7.98, 15.758], [3.405, 10.483, 18.535], [8.794, 6.35, 20.31], [8.789, 7.919, 23.855], [0.722, 3.793, 16.53], [5.287, 10.36, 23.799], [7.2, 8.8, 19.802], [0.039, 7.601, 22.038], [7.546, 3.638, 19.361], [7.034, 5.943, 14.615], [8.786, 10.361, 23.803], [3.452, 9.073, 19.899], [8.789, 1.233, 22.328], [3.538, 9.068, 23.427], [0.026, 0.028, 19.671], [1.788, 7.922, 23.857], [3.66, 7.526, 18.673], [7.075, 2.995, 14.367], [7.04, 10.318, 21.843], [3.537, 7.594, 22.041], [3.778, 6.262, 15.167], [5.355, 8.889, 20.35], [5.498, 8.171, 16.462], [3.355, 2.041, 19.308], [0.038, 2.352, 22.035], [2.449, 3.012, 15.713], [9.128, 6.145, 16.185], [7.039, 7.595, 22.039], [8.785, 5.11, 23.8], [7.013, 6.657, 16.514], [8.839, 1.204, 20.135], [2.476, 5.716, 17.416], [5.288, 2.668, 23.852], [3.534, 5.067, 21.847], [0.091, 7.335, 19.511], [4.377, 3.454, 15.788], [7.036, 5.069, 21.844], [3.537, 2.345, 22.039], [5.286, 5.11, 23.802], [3.537, 3.817, 23.43], [8.79, 2.669, 23.856], [1.785, 1.234, 22.324], [7.314, 4.472, 16.712], [5.288, 7.92, 23.853], [7.038, 3.816, 23.428], [1.788, 5.111, 23.809], [5.537, 3.775, 17.091], [7.064, 10.221, 18.406], [2.205, 3.796, 19.694], [2.59, 1.997, 17.468], [0.131, 3.774, 19.85], [5.348, 5.718, 17.489], [8.075, 8.56, 16.03], [0.287, 9.735, 14.995], [8.014, 4.522, 14.951], [0.649, 5.521, 16.812], [0.476, 0.302, 13.454], [0.317, 0.248, 17.748], [6.556, 10.003, 16.315], [2.589, 6.084, 13.907], [1.372, 8.966, 19.878], [0.305, 2.118, 13.216], [4.488, 3.7, 18.736], [2.794, 8.749, 16.369], [2.091, 1.17, 15.088], [0.685, 4.531, 11.971], [1.808, 4.151, 14.127], [7.259, 7.247, 18.547], [3.75, 7.306, 16.749]]}, "structure_after_r2SCAN": {"cell_angstrom": [10.5, 10.5, 29.0], "elements": "Si O Si Si Si O O O O Si O O Si O O O O O Si O O Si O O Si Si O Si O Si O O O O Si O O Si O Si O O O Si Si O Si Si Si O Si O O O Si O O O O O O O O Si O O O O O Si O O O Hf Hf Hf Hf Hf Hf O Hf O Hf O O O O O Hf Hf O O O O Hf O O O Hf O O O O O Hf O O O O Hf Hf Hf Hf O O O O O O O O Hf O Hf O O O Hf O O O O Hf O O O O Hf O Hf O O Hf O Ti O O O Bi O O O Ti Ti Ti O Bi Ti O O O O O O O O Ti", "tags": "11110110001110111110001100100110001001000111100100111100011001000011011112122121111121212221122221111212121121221211221111211221112211222222122211111111111111111111111", "positions_angstrom": [[9.288, 8.419, 11.832], [7.167, 10.379, 11.203], [6.475, 7.594, 11.838], [2.172, 7.04, 9.368], [8.864, 7.868, 6.302], [9.533, 9.826, 12.612], [1.214, 5.758, 9.769], [5.533, 2.681, 6.64], [7.373, 4.471, 6.0], [2.384, 2.802, 8.855], [1.719, 9.761, 12.468], [9.429, 4.189, 10.184], [4.928, 4.929, 11.766], [10.433, 10.126, 8.53], [4.609, 10.318, 10.654], [8.771, 1.322, 9.702], [9.097, 8.306, 10.204], [3.371, 1.808, 9.653], [7.912, 7.543, 9.372], [9.747, 3.645, 5.351], [7.304, 3.575, 8.444], [9.928, 2.061, 5.731], [5.814, 6.206, 12.214], [0.156, 7.592, 12.153], [4.35, 5.27, 8.76], [6.373, 3.944, 7.15], [2.337, 7.968, 10.669], [0.784, 9.171, 7.518], [3.167, 4.187, 8.64], [0.419, 3.39, 13.243], [9.596, 3.903, 13.979], [6.188, 0.344, 5.621], [8.029, 0.079, 7.466], [1.421, 7.861, 8.204], [0.516, 4.424, 10.396], [2.064, 2.247, 7.392], [4.922, 0.519, 7.973], [6.422, 2.411, 13.001], [10.311, 8.581, 6.381], [8.949, 4.845, 6.132], [3.718, 6.763, 8.839], [2.471, 7.398, 13.278], [7.991, 7.655, 12.454], [8.482, 4.588, 8.965], [4.732, 0.973, 9.516], [1.906, 10.106, 6.835], [2.13, 1.106, 6.258], [7.473, 1.371, 10.634], [5.07, 1.144, 6.473], [5.334, 5.141, 7.491], [5.678, 10.247, 11.874], [5.616, 8.792, 12.563], [6.079, 1.8, 9.898], [7.821, 5.944, 9.485], [7.746, 10.481, 5.86], [3.649, 1.097, 5.675], [9.071, 6.394, 5.627], [5.09, 4.869, 10.149], [5.462, 3.595, 12.498], [9.815, 1.931, 7.36], [0.899, 1.515, 5.26], [5.585, 0.978, 12.946], [9.45, 4.824, 7.689], [9.256, 0.728, 8.299], [8.181, 7.773, 7.787], [7.981, 8.925, 5.421], [3.399, 5.115, 12.225], [7.653, 2.332, 11.914], [8.751, 1.072, 5.143], [1.693, 8.167, 12.126], [6.551, 7.91, 10.217], [1.103, 3.068, 9.749], [0.238, 7.175, 17.497], [7.006, 8.289, 23.322], [1.877, -0.536, 16.574], [8.756, 5.705, 22.223], [5.254, 0.453, 22.22], [3.447, 4.795, 19.111], [5.254, 5.702, 22.224], [9.216, 8.181, 19.755], [7.063, 4.756, 19.561], [5.189, 0.757, 20.07], [6.95, 1.086, 19.177], [10.416, 4.787, 18.444], [1.753, 9.584, 23.691], [0.905, 6.047, 15.081], [0.009, 4.296, 21.744], [1.756, 5.631, 20.144], [0.005, 8.292, 23.323], [1.754, 5.703, 22.227], [0.001, 9.546, 21.738], [1.626, 0.54, 20.122], [6.311, 1.456, 17.344], [3.503, 9.541, 21.736], [0.005, 3.039, 23.324], [7.006, 1.566, 21.932], [1.752, 1.89, 23.748], [5.225, 5.273, 20.137], [10.059, 7.463, 15.714], [3.382, 9.825, 18.426], [8.803, 5.56, 20.209], [8.756, 7.14, 23.75], [0.598, 3.173, 16.412], [5.254, 9.582, 23.693], [7.144, 8.193, 19.749], [0.006, 6.822, 21.932], [7.644, 2.919, 19.336], [7.031, 5.429, 14.619], [8.753, 9.582, 23.697], [3.409, 8.402, 19.762], [8.756, 0.454, 22.222], [3.505, 8.289, 23.321], [-0.002, -0.704, 19.586], [1.754, 7.143, 23.751], [3.542, 6.834, 18.554], [7.055, 2.636, 14.463], [7.007, 9.539, 21.737], [3.504, 6.815, 21.935], [3.754, 5.753, 15.009], [5.292, 8.115, 20.265], [5.439, 7.63, 16.422], [3.33, 1.327, 19.168], [0.004, 1.574, 21.93], [2.4, 2.522, 15.668], [9.112, 5.588, 16.125], [7.006, 6.816, 21.933], [8.752, 4.332, 23.694], [6.928, 6.147, 16.516], [8.775, 0.421, 20.04], [2.436, 4.999, 17.217], [5.255, 1.89, 23.747], [3.501, 4.289, 21.741], [0.065, 6.623, 19.434], [4.359, 2.865, 15.672], [7.002, 4.29, 21.739], [3.504, 1.566, 21.933], [5.253, 4.331, 23.697], [3.503, 3.038, 23.324], [8.756, 1.89, 23.75], [1.752, 0.455, 22.219], [7.302, 4.042, 16.844], [5.255, 7.141, 23.747], [7.005, 3.038, 23.322], [1.754, 4.333, 23.703], [5.536, 3.178, 16.958], [7.002, 9.572, 18.314], [2.191, 3.085, 19.492], [2.574, 1.34, 17.312], [0.108, 3.105, 19.698], [5.172, 5.134, 17.316], [8.049, 8.004, 16.01], [0.349, 9.25, 15.071], [8.107, 4.108, 15.027], [0.596, 4.921, 16.671], [0.51, 0.027, 13.527], [0.288, -0.376, 17.69], [6.518, 9.456, 16.224], [2.527, 5.65, 13.78], [1.344, 8.238, 19.822], [0.332, 1.795, 13.018], [4.517, 3.008, 18.592], [2.766, 8.178, 16.279], [1.921, 0.738, 14.938], [0.703, 4.388, 11.991], [1.82, 3.699, 14.077], [7.204, 6.591, 18.537], [3.708, 6.706, 16.63]]}, "run_times": ["melt and quench of 2 cells with the learned potential PET-MAD, 64 runs (167 atoms): 2,158 to 6,281 s each on 4 vCPUs (AMD EPYC, Intel Xeon).", "r²SCAN relaxation, 128 runs (167 atoms): 103 to 1,185 s each on 16 vCPUs (AMD EPYC, Intel Xeon).", "HSE06 single point, 4 runs (167 atoms): 488 to 725 s each on 16 vCPUs (AMD EPYC, Intel Xeon)."]}